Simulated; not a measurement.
{"property": "core-level binding energies and their shifts (XPS)", "surface": "bare MgO(100)", "species": "SiF4 (silicon tetrafluoride), adsorbed whole. Its Si is bonded to 1 O of the surface; 4 of its F are each bonded to 1 Mg of the surface.", "structure_from": "r²SCAN+rVV10 in our DFT code relaxed it, after a search with a learned potential. It's the lowest structure found in which the adsorbate stays whole, and its reactions, which may lead lower, weren't searched for. In that functional it lies at -1.94 eV from the clean slab and the free adsorbate.", "series": ["Core levels after adsorption of the compounds SiX4 on bare MgO(100), changing the ligands", "Core levels after adsorption of SiF4 on bare oxides, changing the oxide"], "slab": "The slab was cut from the bulk crystal, with 3 planes, of which the lowest is held. Its back is bare and relaxed. Here its cell has 48 Mg, 48 O, Si and 4 F in all, on 1.41 nm², which makes 0.71 of the added species per nm².", "definition": "A binding energy is the energy that takes one electron out of that atom's core shell, with the other electrons relaxed and the nuclei held, as in the main line of an X-ray photoelectron spectrum (XPS). It counts from the clean face's vacuum level, with the substrate's own lines held where they are on the clean face, as spectra are aligned in practice. A measured spectrum counts from the sample's Fermi level, and so lies several eV lower, so it's the distances between the lines here, the substrate's included, that compare with one. A shift is this line less the other, so that a positive one is a higher binding energy. Its initial-state part is the change in the depth of the shell's Kohn–Sham level without a hole, and its final-state part is the rest, which is negative where the hole is better screened. Satellites, multiplets and vibrations are left out.", "method": "Plane-wave PAW DFT in VASP 6.6.1, in r²SCAN, HSE06 and PBEsol, all on that one structure, with a cutoff of 450 eV, real-space projectors, Gaussian smearing of 0.05 eV, the Γ point, and the Coulomb kernel cut off across the vacuum. The PAW files are Mg_GW, O, Si_GW and F. Each energy is the difference of two self-consistent total energies, with and without the hole (ΔSCF). The hole is spherical and has no spin, and the rest of the core is frozen. The runs have no spin. The electron leaves the slab. Our own classical correction turns the thin slab, with a hole in every cell, into a thick solid with one hole. It treats the hole as a charge in a layered dielectric (after Komsa and Pasquarello, Phys. Rev. Lett. 110, 095505, 2013), whose permittivity is the slab's own answer to a field in r²SCAN. With a hole the bands' fillings are held, with few or no empty bands, so VASP's warnings of too few bands and of their order are expected. The energy is minimised until a step gains under 3 meV, or for at most 16 steps (twice, if those still gain over 30), in PBEsol from the ground state's orbitals, and then in each other functional from the last one's. That aims at the state which grows out of the ground state, though where the hole pulls an empty level down, electrons can drift into it. Charges are Bader's, from critic2, and count the hole's own. They're only a rough guide to a shift, since a hole makes its atom's basin swell, and the border between two atoms of one element moves easily. So a species' gain of Bader electrons overstates what the hole draws from the slab, most of all where its atom is bonded to the surface. A bond here is a distance within about 0.4 Å of the sum of two covalent radii.", "scale": "The calculation gives only differences, so each functional is made to match one measured line of each element, which no shift depends on: Si 2p3/2 at 107.1 eV in SiH4 gas (our estimate from the 107.3 eV that Ozaki et al., 2016 give for Si 2p, which we take for the doublet's centre); F 1s at 694.31 eV in HF gas (as given by Beach, 1985); Mg 2p3/2 at 49.5 eV from the Fermi level in magnesium (as given by the X-Ray Data Booklet), with HSE06 made to match r²SCAN on MgCp2 gas instead; O 1s at 539.9 eV in H2O gas (as given by Ozaki et al., 2016). ", "known_errors": "Our lab check was on OH, water and small molecules on oxides, half of them on TiO₂. r²SCAN missed 14 measured shifts between two lines of one element in one sample by 0.30 eV on average, or 11% of their mean size (HSE06 by 0.31 eV and PBEsol by 0.29 eV), and by 1.1 at most, and had the right sign in 14 of the 14 of 0.2 eV or more. It missed 4 distances between lines of unlike elements by 0.34 eV on average, or 0.16% (HSE06 by 0.26 eV and PBEsol by 0.53 eV), and by 0.5 at most. That met our own marks. It had no case like this one, with such a species on this sort of substrate, so these values' errors may be larger. The scale of Mg is set in a metallic crystal, and carries over to other materials less well. On such scales r²SCAN's binding energies of gases were off from measurements by -0.1 to +0.1 eV for Sn, -1.2 to -0.3 eV for Ti, -1.1 to -0.3 eV for Cr, +0.3 to +0.4 eV for Fe and +0.2 to +0.9 eV for Co (at most 0.3%), and no other element was tested. A distance between such a line and another element's has that error too, and shifts between like compounds should be surer. On the molecules by which we chose the PAW files, r²SCAN's shifts differed on average from those of all-electron PySCF, whose whole core relaxes, by 0.18 eV for Si (7%; 6 molecules; 0.11 eV in the final-state part alone), 0.03 eV for F (3%; 8 molecules; 0.01 eV in the final-state part alone), 0.29 eV for Mg (12%; 4 molecules; 0.07 eV in the final-state part alone) and 0.03 eV for O (2%; 8 molecules; 0.05 eV in the final-state part alone). In tests on a few insulators and semiconductors, a line moved by 0.03 eV on average and 0.16 at most with the holes twice as far apart, at the same coverage (21 holes, in PBEsol); by 0.03 eV on average and 0.10 at most with a thicker slab (9 holes, in PBEsol); by 0.01 eV on average and 0.08 at most with a finer k-mesh (15 holes, in PBEsol); by 0.03 eV on average and 0.13 at most with a cutoff of 600 eV and exact projectors (9 holes, in r²SCAN). Between our thin slabs of one compound, the distance of the substrate's own lines from each other varies by up to about 0.4 eV (0.7 in SrTiO₃). No shift of a surface species from a free molecule was checked against measurements, and such a one also has the error of the face's vacuum level. The lines are for this coverage, and include the field of the species in the other cells. In three PBEsol tests outside metals, a quarter of the coverage moved a line by 0.14 to 0.37 eV, or 14 to 27% of the species' change to the vacuum level. A line also depends on its structure: bonds 0.02 Å shorter moved one molecule's Hf 4f by 0.22 eV.", "substrate": {"about": "Its own lines are of a hole on one atom near the clean slab's middle, which is only 2 Å under its outermost atoms, moved by their initial-state shifts to the mean of that element's atoms there.", "binding_energy_eV": {"Mg 2p3/2": {"r²SCAN": 53.14, "HSE06": 53.14, "PBEsol": 53.01}, "O 1s": {"r²SCAN": 533.87, "HSE06": 533.69, "PBEsol": 534.04}}, "electronic_permittivity_in_the_slab's_middle_in_r²SCAN": 3.1, "change_of_the_vacuum_level_from_the_clean_face's_in_r²SCAN_eV": 0.53}, "lines": [{"line": "Si 2p3/2", "atom": "Si1", "which_is": "Si in SiF4, bonded to 4 F, and to O of the surface", "atoms_like_it_with_itself": 1, "bond_lengths_ang": {"F": [1.66, 1.66, 1.66, 1.66], "surface O": [1.64]}, "height_over_the_clean_face's_outermost_heavy_atom_ang": 1.8, "binding_energy_eV": {"r²SCAN": 108.87, "HSE06": 108.88, "PBEsol": 108.54}, "shifts": [{"from": "free SiF4's Si bonded to 4 F", "eV": {"r²SCAN": -3.0, "HSE06": -3.09, "PBEsol": -3.05}, "initial-state_part_in_r²SCAN_eV": -1.18, "final-state_part_in_r²SCAN_eV": -1.82}], "in_r²SCAN": {"bader_charge_without_and_with_the_hole_e": [3.26, 3.51], "species'_gain_of_bader_electrons_with_the_hole": 0.29, "correction_for_the_hole's_images_already_included_eV": 2.07}}, {"line": "F 1s", "atom": "F2", "which_is": "F in SiF4, bonded to Si, and to Mg of the surface", "atoms_like_it_with_itself": 4, "bond_lengths_ang": {"Si": [1.66], "surface Mg": [2.18]}, "height_over_the_clean_face's_outermost_heavy_atom_ang": 2.1, "binding_energy_eV": {"r²SCAN": 691.23, "HSE06": 691.1, "PBEsol": 691.17}, "shifts": [{"from": "free SiF4's F bonded to Si", "eV": {"r²SCAN": -3.34, "HSE06": -3.45, "PBEsol": -3.35}, "initial-state_part_in_r²SCAN_eV": -1.76, "final-state_part_in_r²SCAN_eV": -1.58}], "in_r²SCAN": {"bader_charge_without_and_with_the_hole_e": [-0.86, -0.04], "species'_gain_of_bader_electrons_with_the_hole": 0.13, "correction_for_the_hole's_images_already_included_eV": 2.14}}, {"line": "Mg 2p3/2", "atom": "Mg3", "which_is": "surface Mg bonded to 5 O, and to F of the species", "atoms_like_it_with_itself": 4, "bond_lengths_ang": {"O": [2.0, 2.11, 2.11, 2.12, 2.25], "species F": [2.19]}, "height_over_the_clean_face's_outermost_heavy_atom_ang": 0.0, "binding_energy_eV": {"r²SCAN": 54.1, "HSE06": 54.15, "PBEsol": 53.96}, "shifts": [{"from": "the substrate's own line", "eV": {"r²SCAN": 0.96, "HSE06": 1.01, "PBEsol": 0.95}, "initial-state_part_in_r²SCAN_eV": 0.66, "final-state_part_in_r²SCAN_eV": 0.3}], "in_r²SCAN": {"bader_charge_without_and_with_the_hole_e": [1.68, 2.29], "correction_for_the_hole's_images_already_included_eV": 1.89}}, {"line": "O 1s", "atom": "O4", "which_is": "surface O bonded to 5 Mg, and to Si of the species", "atoms_like_it_with_itself": 1, "bond_lengths_ang": {"Mg": [2.24, 2.25, 2.25, 2.25, 2.31], "species Si": [1.64]}, "height_over_the_clean_face's_outermost_heavy_atom_ang": 0.2, "binding_energy_eV": {"r²SCAN": 536.33, "HSE06": 536.2, "PBEsol": 536.37}, "shifts": [{"from": "the substrate's own line", "eV": {"r²SCAN": 2.46, "HSE06": 2.51, "PBEsol": 2.33}, "initial-state_part_in_r²SCAN_eV": 1.97, "final-state_part_in_r²SCAN_eV": 0.49}], "in_r²SCAN": {"bader_charge_without_and_with_the_hole_e": [-1.67, -0.95], "correction_for_the_hole's_images_already_included_eV": 1.96}}], "agreement_of_the_functionals": {"shifts_whose_sign_they_agree_on": 4, "shifts_whose_sign_they_disagree_on": 0, "their_mean_span": "0.11 eV, or 5% of the shifts' mean size"}, "clean_face's_top_atoms'_binding_energies_in_r²SCAN_eV": ["O bonded to 5 Mg, 0.0 Å deep: 533.71", "Mg bonded to 5 O, 0.0 Å deep: 53.87"], "structure": {"about": "In Å, with z along the outward normal. The atoms with lines are numbered, and the rest of the species and the slab's nearest atoms follow.", "cell_ang": [[11.866, 0.0, 0.0], [0.0, 11.866, 0.0], [0.0, 0.0, 17.0]], "atoms": ["Si1 0.00 0.00 0.00", "F2 -1.15 1.15 0.32", "Mg3 1.59 -1.59 -1.78", "O4 0.00 0.00 -1.64", "F 1.15 1.15 0.32", "F -1.15 -1.15 0.33", "F 1.15 -1.15 0.32", "O 3.00 -3.00 -1.82", "O 0.00 -2.98 -1.83", "O 2.98 0.00 -1.83", "O 1.47 -1.47 -3.89", "Mg -1.58 1.59 -1.77", "Mg 1.59 1.58 -1.77", "Mg -1.58 -1.59 -1.78", "Mg 0.00 0.00 -3.95", "Mg 1.48 -4.47 -1.85", "Mg 4.47 -1.48 -1.85", "Mg 2.97 -2.97 -3.93", "O 0.00 2.98 -1.83", "O -2.98 0.00 -1.83", "Mg 0.00 -2.96 -3.91", "Mg 2.96 0.00 -3.91", "O -1.47 -1.47 -3.89", "O -1.47 1.47 -3.89", "O 1.47 1.47 -3.89", "O -3.00 3.00 -1.82", "O 3.00 3.00 -1.82", "O -3.00 -3.00 -1.82", "O 1.49 -4.45 -3.93", "O 4.45 -1.49 -3.93"]}, "run_times": ["the ground state of a slab in VASP, in PBEsol and then r²SCAN and then HSE06, with its answer to a field (101 atoms): 499 s on 16 vCPUs (AMD EPYC).", "a core hole of a slab in VASP, in PBEsol and then r²SCAN and then HSE06, 4 runs (101 atoms): 350 to 514 s each on 16 vCPUs (AMD EPYC, Intel Xeon)."]}